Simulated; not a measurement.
{"case": "F as an interstitial at the interface of NiSi(101) on Si(111)", "method": "The results below are calculated by density functional theory, and not measured. Each follows the name of its functional. The learned potential PET-MAD relaxed 322 starting structures. From its lowest, the roomiest holes and displacements of the best, r²SCAN in our DFT code (PAW, 500 eV, Gaussian smearing of 0.1 eV) relaxed 30 to 0.02 eV/Å on a shifted 3×3 k-mesh, and gave the listed sites' values on 6×6. The slab has a dipole correction. Its two ends are held, at the distance that PET-MAD's relaxation or else the clean cell gave, unless r²SCAN's stress across it was over 0.3 GPa and so reset that. HSE06, also in our DFT code, ran on the whole cell at r²SCAN's structures. Its value is its difference from r²SCAN on 4×4, added to r²SCAN's. Taking that on 3×3 instead moves the energies and shifts that are given by up to 0.04 eV. For 4 of HSE06's sites our DFT code warned that a state with a gap or unpaired electrons might lie lower, which wasn't pursued. Band edges are the bulk crystal's in the same functional, placed in the cell by the potential at its atoms. For the lower density, only each region's lowest site, and any undistorted rival of a distorted one, were relaxed again by r²SCAN in a wider cell, with spin where they had it and values on 3×3. The meshes leave a change of under about 0.03 eV between the densities unresolved. A site has spin only where a moment is given. Nothing has spin–orbit coupling.", "check_against_measurements": "This method failed its check against measurements: r²SCAN missed 14 segregation and partition energies at silicides and germanides by 0.46 eV (root mean square), against 0.28 eV for guessing zero, though nearly all of those rest on one study each and about half weren't at equilibrium. Its shifts at the lowest site missed 22 measured changes in the effective barrier, mostly at unknown densities of dopant, by 0.26 eV, against 0.29 eV for guessing no change, and had the right sign for only 11 of the 15 that were 0.1 eV or more. No measurement tested the segregation energy from the semiconductor's interior, which site is lowest, the barriers themselves, or any value in HSE06 or at the lower density.", "numerical_checks": "In 24 cases at contacts, r²SCAN single points in VASP came within 0.08 eV of our DFT code's for one segregation energy each and any shift, and a finer k-mesh moved those by up to 0.04 eV. A longer search found no lower site for that energy but for a form of Se in Si that only a dense sheet can take. A slab thinner by a fifth moved four dopants' energies at one contact by up to 0.07 eV from the semiconductor's interior and 0.13 eV from the metal's.", "limits": "This is one ordered interface at 0 K, with one dopant atom in each cell. It has no steps, dislocations, vacancies, clusters or second phases, which can dominate a real sample, and nothing tests whether so much of the dopant would dissolve.", "interface": "Calculated figures here are r²SCAN's, unless another method is named. NiSi (MnP type, space group Pnma, with a = 5.11, b = 3.35 and c = 5.57 Å before straining) is laid with its (101) face on Si(111), and its [1 0 −1] direction along the semiconductor's [1 0 −1]. The semiconductor has r²SCAN's own lattice, and the contact is strained to fit it, by +1.9% along that direction and −0.4% across it. That leaves it under a mean tension of 2.4 GPa, which a relaxed film lacks. That stress lowers a dopant's energy inside the contact by about 0.08 eV for each 5 Å³ that it adds, and does the opposite for one that shrinks the crystal. This orientation was picked because it fits a small cell, and needn't be the one in which a real film grows. The Si ends in a plane of 4 Si. The next plane has 4 Si, and the one over it 4 Ni and 2 Si. At the interface, 3 Si lie off the contact's own sites, and are counted with it. The bonds from the semiconductor to the contact, up to 1.2 times the sum of the covalent radii, are 4 Si–Si of 2.31 to 2.40 Å. The slab has 29 Å of the semiconductor under 15 Å of the contact. The contact's far face is held on the strained crystal's sites, and is bare. Hydrogen closes every bond of the semiconductor's far face. The learned potential PET-MAD searched over where each crystal ends and how the two lie, with single atoms of Ni and Si added or removed, and r²SCAN relaxed 10 of its lowest structures. The lowest of those was taken. Short anneals with that potential then found no lower arrangement of the same atoms. The search may have missed a lower structure, and kept only abrupt ones, so any mixing or further reaction of the two crystals is left out. The structure wasn't compared with a measured one.", "definitions": "The segregation energy is that of the cell with F on the lowest site found at the interface, less that with it on the lowest found in one side's interior, both as an interstitial. It is negative where the dopant prefers the interface, which reaches from about 3.1 Å under the boundary to 3.5 Å over it. The boundary is the height at which Si, below, meets NiSi. The energies in sites count from that lowest site at the interface. Every cell is neutral and has one dopant, so in an interior too the dopants form a sheet. Its carriers can pass to the other side, 1 to 2 nm away, so that reference isn't a bulk crystal's at a set Fermi level. The shift is the doped cell's barrier for electrons less the clean cell's, from the electrostatic potential at the deep atoms of each side, so that it includes any band bending in the first 1 to 2 nm. The barrier for holes changes by as much the other way. A barrier lies between the Fermi level and a band edge of bulk Si, and is negative where the Fermi level is in that band. F was also tried in place of Ni or Si, with DFT only where the potential put that near the lowest. Sites that replace different atoms are compared at the chemical potentials that the crystals Si and NiSi set.", "warnings": ["Some of these results are doubtful; see the notes after them."], "dopant_density_in_1e14_per_cm2": 1.95, "segregation_energy_eV": {"from the interior of Si": {"r2SCAN": -1.86, "HSE06": -1.86}, "from the interior of NiSi": {"r2SCAN": -3.43, "HSE06": -3.53}}, "electron_barrier_shift_eV": {"r2SCAN": 0.27, "HSE06": 0.34}, "lowest_site_at_the_interface": {"relaxed_in": "r2SCAN", "place": "the interface", "sort": "as an interstitial", "height_over_the_boundary_A": 0.4, "neighbours": "1 Si at 1.69 Å"}, "partition_energy_eV": {"inside NiSi less inside Si": {"r2SCAN": 1.57, "HSE06": 1.66}}, "barriers_eV": {"r2SCAN": {"clean": {"for electrons": 0.39, "for holes": 0.39}, "doped": {"for electrons": 0.66, "for holes": 0.12}}, "HSE06": {"clean": {"for electrons": 0.52, "for holes": 0.64}, "doped": {"for electrons": 0.86, "for holes": 0.3}}}, "at_a_lower_density_in_r2SCAN": {"dopant_density_in_1e14_per_cm2": 0.97, "segregation_energy_eV": {"from the interior of Si": -1.9, "from the interior of NiSi": -3.67}, "electron_barrier_shift_eV": 0.13, "neighbours_at_the_interface": "1 Si at 1.69 Å"}, "over_all_sorts_of_site_in_r2SCAN": {"lowest_sort": {"at the interface": "in place of Si", "inside Si": "as an interstitial", "inside NiSi": "in place of Si"}, "segregation_energy_eV": {"from the interior of Si": -2.11, "from the interior of NiSi": -3.37}, "electron_barrier_shift_eV": -0.22}, "sites": [{"relaxed_in": "r2SCAN", "place": "the interior of Si", "sort": "as an interstitial", "height_over_the_boundary_A": -15.7, "neighbours": "2 Si at 1.76 to 1.77 Å", "counts_as_the_interface": false, "energy_eV": {"r2SCAN": 1.86, "HSE06": 1.86}, "raises_the_upper_ends_levels_against_the_lowers_by_eV": {"r2SCAN": 0.46}}, {"relaxed_in": "r2SCAN", "place": "the interface", "sort": "as an interstitial", "height_over_the_boundary_A": 0.4, "neighbours": "1 Si at 1.69 Å", "counts_as_the_interface": true, "energy_eV": {"r2SCAN": 0.0, "HSE06": 0.0}, "electron_barrier_shift_eV": {"r2SCAN": 0.27, "HSE06": 0.34}}, {"relaxed_in": "r2SCAN", "place": "the interface", "sort": "as an interstitial", "height_over_the_boundary_A": 0.4, "neighbours": "1 Si at 1.68 Å", "largest_move_of_another_atom_A": 0.7, "counts_as_the_interface": true, "energy_eV": {"r2SCAN": 0.46}, "electron_barrier_shift_eV": {"r2SCAN": 0.16}}, {"relaxed_in": "r2SCAN", "place": "the first atomic layer of NiSi", "sort": "in place of Si", "height_over_the_boundary_A": 0.5, "neighbours": "1 Si at 1.65 Å", "replaces_atom": 86, "moved_off_that_site_A": 0.9, "largest_move_of_another_atom_A": 0.8, "counts_as_the_interface": true, "energy_eV": {"r2SCAN": -0.25, "HSE06": -0.28}, "electron_barrier_shift_eV": {"r2SCAN": -0.22, "HSE06": -0.22}}, {"relaxed_in": "r2SCAN", "place": "the interface", "sort": "as an interstitial", "height_over_the_boundary_A": 0.5, "neighbours": "1 Si at 1.68 Å", "counts_as_the_interface": true, "energy_eV": {"r2SCAN": 0.33}, "electron_barrier_shift_eV": {"r2SCAN": 0.29}}, {"relaxed_in": "r2SCAN", "place": "the interface", "sort": "as an interstitial", "height_over_the_boundary_A": 0.6, "neighbours": "1 Si at 1.67 Å", "largest_move_of_another_atom_A": 1.5, "counts_as_the_interface": true, "energy_eV": {"r2SCAN": 0.45}, "electron_barrier_shift_eV": {"r2SCAN": -0.05}}, {"relaxed_in": "r2SCAN", "place": "the interior of NiSi", "sort": "as an interstitial", "height_over_the_boundary_A": 7.4, "neighbours": "1 Si at 1.63 Å and 1 Ni at 2.06 Å", "largest_move_of_another_atom_A": 0.8, "counts_as_the_interface": false, "energy_eV": {"r2SCAN": 3.43, "HSE06": 3.53}}, {"relaxed_in": "r2SCAN", "place": "the interior of NiSi", "sort": "as an interstitial", "height_over_the_boundary_A": 7.4, "neighbours": "1 Si at 1.64 Å and 1 Ni at 2.05 Å", "largest_move_of_another_atom_A": 0.8, "counts_as_the_interface": false, "energy_eV": {"r2SCAN": 3.51}}, {"relaxed_in": "r2SCAN", "place": "the interior of NiSi", "sort": "in place of Si", "height_over_the_boundary_A": 8.2, "neighbours": "3 Ni at 2.00 to 2.16 Å", "replaces_atom": 112, "moved_off_that_site_A": 0.6, "counts_as_the_interface": false, "energy_eV": {"r2SCAN": 3.12}}, {"relaxed_in": "r2SCAN", "place": "the interior of NiSi", "sort": "in place of Ni", "height_over_the_boundary_A": 9.0, "neighbours": "1 Si at 1.67 Å", "replaces_atom": 116, "moved_off_that_site_A": 1.2, "counts_as_the_interface": false, "energy_eV": {"r2SCAN": 3.15}}], "change_in_an_electrons_potential_energy": {"about": "In r²SCAN, with the dopant on that lowest site: the median over the other atoms in slices of 4 Å, against the deep atoms of Si.", "height_over_the_boundary_A": [-30, -27, -23, -18, -14, -10, -6, -2, 2, 6, 10, 14, 16], "eV": [0.0, 0.0, 0.0, 0.0, 0.0, 0.0, 0.01, 0.03, -0.22, -0.26, -0.27, -0.27, -0.27]}, "structures": {"about": "Cartesian positions in Å, both relaxed in r²SCAN. The doped one has the lowest site at the interface, and began from PET-MAD's relaxed structure. Atoms count from 1.", "cell": [[0.0, 6.6678, 0.0], [-7.6993, 0.0, 0.0], [0.0, 0.0, 60.8106]], "boundary_z": 38.18, "held_atoms": [1, 2, 8, 9, 15, 16, 22, 23, 29, 30, 31, 32, 126, 127, 128, 129, 130, 131, 132, 133, 145, 146, 147, 148, 149, 150, 151, 152], "clean": ["Si -5.764 3.333 7.995", "Si -3.839 4.444 8.755", "Si -3.841 4.445 11.110", "Si -1.916 5.556 11.897", "Si -1.918 5.556 14.254", "Si -7.692 6.667 15.041", "Si -7.694 6.668 17.399", "Si -7.689 6.666 7.995", "Si -5.764 1.110 8.755", "Si -5.766 1.111 11.110", "Si -3.841 2.222 11.897", "Si -3.843 2.222 14.254", "Si -1.918 3.333 15.040", "Si -1.919 3.334 17.398", "Si -1.914 3.333 7.995", "Si -7.689 4.444 8.755", "Si -7.691 4.445 11.110", "Si -5.766 5.556 11.897", "Si -5.767 5.556 14.254", "Si -3.843 6.667 15.041", "Si -3.844 6.668 17.399", "Si -3.839 6.666 7.995", "Si -1.914 1.110 8.755", "Si -1.916 1.111 11.110", "Si -7.691 2.222 11.897", "Si -7.692 2.222 14.254", "Si -5.768 3.333 15.040", "Si -5.769 3.334 17.398", "H -5.764 3.333 6.500", "H -7.689 6.666 6.500", "H -1.914 3.333 6.500", "H -3.839 6.666 6.500", "Si -5.769 1.111 18.185", "Si -5.771 1.112 20.543", "Si -3.846 2.223 21.330", "Si -3.848 2.224 23.688", "Si -1.924 3.335 24.477", "Si -1.927 3.335 26.836", "Si -7.701 4.447 27.620", "Si -7.705 4.447 29.979", "Si -5.787 5.563 30.772", "Si -7.694 4.445 18.184", "Si -7.695 4.445 20.542", "Si -5.770 5.556 21.327", "Si -5.771 5.556 23.684", "Si -3.848 6.668 24.470", "Si -3.850 6.668 26.827", "Si -1.921 1.106 27.607", "Si -1.919 1.102 29.961", "Si -7.706 2.220 30.753", "Si -1.919 1.111 18.186", "Si -1.921 1.112 20.544", "Si -7.696 2.223 21.331", "Si -7.697 2.224 23.690", "Si -5.772 3.335 24.477", "Si -5.774 3.337 26.837", "Si -3.850 4.451 27.625", "Si -3.853 4.455 29.987", "Si -1.925 5.557 30.784", "Si -3.844 4.445 18.184", "Si -3.845 4.445 20.541", "Si -1.921 5.556 21.329", "Si -1.922 5.557 23.686", "Si -7.695 6.667 24.469", "Si -7.695 6.666 26.825", "Si -5.773 1.112 27.617", "Si -5.773 1.114 29.975", "Si -3.835 2.222 30.738", "Si -5.798 5.563 33.134", "Si -3.870 0.010 33.894", "Si -3.900 0.019 36.244", "Si -2.466 1.166 39.442", "Si -7.708 2.221 33.108", "Si -5.756 3.308 33.832", "Si -5.720 3.309 36.163", "Si -3.847 4.466 37.010", "Si -4.459 4.518 39.267", "Si -1.931 5.559 33.153", "Si -0.018 0.022 33.955", "Si -0.022 0.046 36.338", "Si -5.736 1.171 39.537", "Si -3.822 2.220 33.085", "Si -1.918 3.331 33.937", "Si -1.917 3.329 36.315", "Si -7.625 4.435 36.931", "Si -6.796 4.504 39.088", "Ni -0.251 4.511 40.892", "Ni -4.119 6.390 40.586", "Ni -2.935 6.154 42.953", "Ni -6.649 4.504 42.990", "Si -1.287 4.507 42.937", "Si -6.411 6.209 41.332", "Si -1.841 6.068 40.905", "Si -4.433 4.504 42.044", "Ni -4.482 4.506 44.382", "Ni -0.663 6.203 44.421", "Si -2.921 6.168 45.222", "Si -6.087 6.167 44.586", "Si -0.969 4.506 45.960", "Ni -0.275 1.161 40.704", "Ni -4.120 2.625 40.572", "Ni -2.932 2.857 42.950", "Ni -6.735 1.175 43.041", "Si -1.319 1.171 42.796", "Si -6.422 2.802 41.316", "Si -1.830 2.938 40.898", "Si -4.513 1.179 42.290", "Ni -4.459 1.173 44.488", "Ni -0.663 2.810 44.419", "Si -2.919 2.846 45.221", "Si -6.087 2.845 44.589", "Si -0.984 1.173 45.986", "Si -5.783 1.142 37.133", "Si -2.011 1.109 37.122", "Ni -7.106 6.168 46.731", "Ni -3.223 4.506 46.779", "Si -5.490 4.506 46.557", "Ni -0.964 4.506 48.223", "Ni -4.854 6.166 48.154", "Ni -3.620 6.172 50.486", "Ni -7.413 4.506 50.539", "Si -1.994 4.506 50.356", "Si -7.100 6.171 48.990", "Si -2.577 6.169 48.375", "Si -5.177 4.506 49.728", "Ni -5.131 4.506 51.980", "Ni -1.325 6.173 51.924", "Ni -0.077 6.173 54.255", "Ni -3.883 4.506 54.311", "Si -6.162 4.506 54.104", "Si -3.571 6.173 52.748", "Si -6.744 6.173 52.130", "Si -1.636 4.506 53.486", "Ni -7.107 2.845 46.732", "Ni -3.230 1.173 46.799", "Si -5.508 1.172 46.588", "Ni -0.968 1.173 48.227", "Ni -4.854 2.846 48.154", "Ni -3.620 2.840 50.486", "Ni -7.413 1.172 50.532", "Si -1.996 1.172 50.365", "Si -7.100 2.842 48.990", "Si -2.577 2.843 48.376", "Si -5.171 1.172 49.724", "Ni -5.131 1.172 51.980", "Ni -1.325 2.839 51.924", "Ni -0.077 2.839 54.255", "Ni -3.883 1.172 54.311", "Si -6.162 1.172 54.104", "Si -3.571 2.839 52.748", "Si -6.744 2.839 52.130", "Si -1.636 1.172 53.486"], "doped": ["Si -5.764 3.333 7.905", "Si -3.839 4.444 8.665", "Si -3.844 4.463 11.020", "Si -1.920 5.576 11.807", "Si -1.924 5.590 14.164", "Si -7.699 6.703 14.950", "Si -7.703 6.719 17.308", "Si -7.689 6.666 7.905", "Si -5.764 1.110 8.665", "Si -5.769 1.129 11.020", "Si -3.845 2.242 11.807", "Si -3.848 2.256 14.163", "Si -1.924 3.369 14.950", "Si -1.928 3.384 17.307", "Si -1.914 3.333 7.905", "Si -7.689 4.444 8.665", "Si -7.694 4.463 11.020", "Si -5.769 5.576 11.807", "Si -5.773 5.590 14.164", "Si -3.849 6.704 14.950", "Si -3.853 6.719 17.308", "Si -3.839 6.666 7.905", "Si -1.914 1.110 8.665", "Si -1.919 1.129 11.020", "Si -7.694 2.242 11.807", "Si -7.698 2.256 14.164", "Si -5.774 3.369 14.950", "Si -5.778 3.384 17.307", "H -5.764 3.333 6.410", "H -7.689 6.666 6.410", "H -1.914 3.333 6.410", "H -3.839 6.666 6.410", "Si -5.779 1.164 18.094", "Si -5.783 1.179 20.452", "Si -3.858 2.292 21.239", "Si -3.863 2.307 23.597", "Si -1.939 3.420 24.386", "Si -1.944 3.435 26.745", "Si -7.718 4.552 27.524", "Si -7.724 4.570 29.881", "Si -5.806 5.681 30.685", "Si -7.703 4.497 18.093", "Si -7.707 4.513 20.450", "Si -5.783 5.625 21.236", "Si -5.787 5.639 23.593", "Si -3.864 6.753 24.379", "Si -3.868 6.768 26.736", "Si -1.941 1.208 27.517", "Si -1.942 1.219 29.871", "Si -7.729 2.347 30.652", "Si -1.929 1.164 18.095", "Si -1.933 1.179 20.453", "Si -7.708 2.293 21.239", "Si -7.712 2.309 23.597", "Si -5.787 3.421 24.385", "Si -5.791 3.437 26.745", "Si -3.868 4.552 27.535", "Si -3.873 4.569 29.897", "Si -1.945 5.675 30.691", "Si -3.853 4.497 18.093", "Si -3.857 4.512 20.450", "Si -1.933 5.625 21.237", "Si -1.938 5.640 23.595", "Si -7.711 6.754 24.376", "Si -7.714 6.769 26.731", "Si -5.792 1.213 27.526", "Si -5.797 1.230 29.884", "Si -3.860 2.337 30.650", "Si -5.819 5.695 33.049", "Si -3.886 0.134 33.811", "Si -3.899 0.148 36.166", "Si -2.514 1.165 39.398", "Si -7.739 2.370 33.002", "Si -5.784 3.440 33.753", "Si -5.761 3.473 36.087", "Si -3.887 4.600 36.957", "Si -4.623 4.473 39.208", "Si -1.951 5.688 33.060", "Si -0.040 0.180 33.837", "Si -0.038 0.270 36.205", "Si -5.653 1.122 39.484", "Si -3.855 2.345 32.998", "Si -1.958 3.460 33.849", "Si -1.949 3.499 36.229", "Si -7.682 4.702 36.761", "Si -7.040 4.266 38.934", "Ni -0.249 4.513 40.905", "Ni -4.129 6.338 40.563", "Ni -2.948 6.135 42.949", "Ni -6.639 4.476 42.989", "Si -1.295 4.490 42.930", "Si -6.384 6.181 41.327", "Si -1.865 6.037 40.882", "Si -4.424 4.469 42.030", "Ni -4.476 4.481 44.377", "Ni -0.660 6.179 44.421", "Si -2.920 6.147 45.216", "Si -6.077 6.142 44.587", "Si -0.965 4.488 45.961", "Ni -0.282 1.069 40.722", "Ni -4.136 2.612 40.562", "Ni -2.929 2.826 42.947", "Ni -6.726 1.144 43.052", "Si -1.316 1.139 42.799", "Si -6.434 2.752 41.343", "Si -1.816 2.901 40.899", "Si -4.511 1.147 42.279", "Ni -4.452 1.153 44.487", "Ni -0.661 2.792 44.416", "Si -2.917 2.827 45.216", "Si -6.079 2.822 44.590", "Si -0.980 1.155 45.984", "Si -5.767 1.273 37.043", "Si -2.028 1.268 37.050", "Ni -7.100 6.153 46.731", "Ni -3.218 4.490 46.779", "Si -5.483 4.491 46.556", "Ni -0.961 4.496 48.224", "Ni -4.852 6.156 48.154", "Ni -3.618 6.166 50.486", "Ni -7.412 4.501 50.539", "Si -1.993 4.501 50.357", "Si -7.097 6.163 48.990", "Si -2.576 6.157 48.374", "Si -5.176 4.498 49.728", "Ni -5.131 4.506 51.980", "Ni -1.325 6.173 51.924", "Ni -0.077 6.173 54.255", "Ni -3.883 4.506 54.311", "Si -6.162 4.506 54.104", "Si -3.571 6.173 52.748", "Si -6.744 6.173 52.130", "Si -1.636 4.506 53.486", "Ni -7.102 2.830 46.731", "Ni -3.226 1.156 46.796", "Si -5.502 1.158 46.586", "Ni -0.966 1.161 48.227", "Ni -4.852 2.834 48.155", "Ni -3.618 2.835 50.486", "Ni -7.413 1.167 50.533", "Si -1.995 1.167 50.366", "Si -7.097 2.833 48.991", "Si -2.575 2.832 48.374", "Si -5.169 1.164 49.726", "Ni -5.131 1.172 51.980", "Ni -1.325 2.839 51.924", "Ni -0.077 2.839 54.255", "Ni -3.883 1.172 54.311", "Si -6.162 1.172 54.104", "Si -3.571 2.839 52.748", "Si -6.744 2.839 52.130", "Si -1.636 1.172 53.486", "F 0.224 2.687 38.515"]}, "notes_on_the_results": {"warnings": ["At the interface r²SCAN puts F 0.25 eV lower in place of Si, so the main values aren't those of its lowest site.", "Inside NiSi, r²SCAN puts F 0.31 eV lower in place of Si, so the main value from there isn't counted from its lowest site.", "In r²SCAN the segregation energy from NiSi changes by −0.24 eV at the lower density, so the main value isn't a lone dopant's."]}, "run_times": ["r²SCAN relaxation in our DFT code, 48 runs (152 to 305 atoms): 192 to 1,051 s each on 16 vCPUs (AMD EPYC, Intel Xeon).", "search of the dopant's sites with the learned potential PET-MAD (152 atoms): 769 s on 16 vCPUs (AMD EPYC).", "r²SCAN single point in our DFT code, 28 runs (2 to 305 atoms): 3 to 856 s each on 16 vCPUs (AMD EPYC, Intel Xeon).", "HSE06 single point in our DFT code, 10 runs (152 to 153 atoms): 282 to 516 s each on 32 vCPUs (AMD EPYC).", "HSE06 single point in our DFT code (2 atoms): 7 s on 16 vCPUs (AMD EPYC).", "r²SCAN band edges of a bulk crystal in our DFT code, 2 runs (2 atoms): 5 s each on 16 vCPUs (AMD EPYC).", "HSE06 band edges of a bulk crystal in our DFT code (2 atoms): 7 s on 16 vCPUs (AMD EPYC)."]}